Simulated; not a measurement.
{"material": "amorphous Hf₆₃Ti₂₀La₁₇ oxide", "nominal_atomic_percent": {"Hf": 21.61, "La": 5.83, "O": 65.69, "Ti": 6.86}, "how_its_cells_were_made": "The learned potential PET-MAD-S 1.6 cooled 6 melts of about 102 atoms (starting temperature 4200 to 4300 K) at 92 to 95 K/ps, with its pressure corrected to DFT's, to 45% of their starting temperature, and then to 300 K in a few ps. VASP, in r²SCAN+rVV10 without spin, then relaxed each glass's atoms and volume at 0 K. Springs kept the hot anions from pairing. So fast a quench leaves more disorder than a real glass has, and the composition may really crystallise or unmix.", "cell": "Number 2 of 6. One cell's values scatter about the glass's.", "atoms_in_the_cell": {"Hf": 22, "La": 6, "O": 67, "Ti": 7}, "structure": {"method": "A learned potential's quench, last relaxed in r²SCAN+rVV10 by our DFT code.", "cubic_cell_side_angstrom": 11.01, "positions_angstrom": {"Hf": [[0.29, 0.16, 4.27], [10.86, 3.91, 9.12], [8.91, 4.57, 1.62], [0.8, 2.45, 6.36], [3.83, 5.46, 4.42], [0.09, 4.45, 4.01], [8.08, 0.91, 2.12], [2.06, 9.77, 7.7], [8.47, 1.98, 9.84], [8.71, 9.12, 4.05], [8.11, 8.85, 9.25], [2.73, 2.42, 3.58], [3.44, 4.69, 8.08], [3.14, 9.99, 4.49], [10.78, 10.75, 10.09], [4.94, 10.48, 9.21], [9.53, 10.59, 6.96], [6.25, 0.08, 4.76], [0.76, 7.64, 2.85], [6.57, 5.61, 9.74], [0.37, 2.46, 0.72], [4.03, 1.57, 6.46]], "La": [[6.98, 3.29, 7.16], [3.18, 4.7, 0.62], [4.93, 7.8, 6.86], [1.03, 7.32, 9.98], [10.41, 6.9, 6.66], [2.75, 10.89, 0.93]], "O": [[7.79, 2.89, 1.67], [4.11, 1.04, 10.42], [1.89, 0.25, 5.87], [4.45, 5.93, 2.39], [7.74, 6.95, 8.98], [1.08, 4.08, 10.73], [8.4, 7.49, 5.21], [2.3, 2.51, 1.54], [7.91, 4.94, 5.95], [0.71, 2.36, 4.21], [10.59, 3.53, 2.21], [4.22, 0.89, 4.49], [9.54, 3.62, 10.83], [8.86, 11.0, 8.95], [2.99, 7.37, 3.89], [3.79, 8.95, 8.58], [1.28, 9.35, 3.68], [10.3, 1.14, 5.91], [9.12, 0.86, 0.42], [10.61, 5.8, 8.74], [5.13, 3.06, 1.22], [7.01, 3.63, 9.77], [0.27, 10.79, 8.03], [6.8, 1.77, 3.65], [9.19, 5.04, 3.61], [2.77, 5.86, 9.53], [2.19, 7.47, 1.32], [0.32, 6.47, 4.33], [3.34, 5.75, 6.34], [5.36, 5.66, 8.17], [6.05, 1.24, 6.39], [6.43, 9.46, 8.36], [4.25, 3.67, 9.82], [10.34, 9.54, 5.3], [9.19, 2.9, 8.19], [4.61, 3.57, 3.86], [10.45, 6.48, 1.33], [2.1, 0.52, 3.24], [1.55, 3.45, 8.01], [10.05, 8.72, 2.47], [5.64, 8.07, 2.2], [1.57, 9.79, 10.01], [5.72, 6.23, 4.84], [9.57, 0.2, 3.27], [1.02, 8.05, 7.83], [4.79, 9.57, 0.02], [2.15, 4.54, 3.46], [7.9, 6.04, 0.55], [7.94, 7.4, 2.65], [3.87, 9.62, 2.57], [7.92, 10.36, 5.59], [6.38, 0.48, 1.06], [7.49, 8.86, 0.33], [9.3, 8.72, 7.68], [6.48, 1.25, 9.37], [3.59, 0.37, 7.93], [2.67, 2.85, 5.65], [0.56, 0.43, 0.86], [10.91, 1.79, 9.79], [5.36, 6.21, 0.14], [4.67, 3.22, 7.31], [6.88, 4.95, 2.79], [2.9, 8.86, 6.12], [10.93, 4.19, 5.97], [5.13, 9.5, 5.08], [7.18, 10.15, 3.03], [9.9, 8.78, 10.59]], "Ti": [[3.76, 7.74, 2.32], [6.31, 6.46, 1.73], [6.12, 9.68, 1.24], [7.61, 5.95, 4.55], [5.33, 2.35, 10.45], [6.09, 3.23, 2.74], [9.11, 7.74, 1.16]]}}, "density": {"method": "The volume that VASP's r²SCAN+rVV10 gave after the learned potential's quench.", "known_error": "It was 4% from the measured density (root mean square) in 45 oxide glasses and dense films.", "g_per_cm3": 7.67}, "thermal_conductivity": {"method": "Calculated by the harmonic theory of Allen and Feldman, in r²SCAN+rVV10 without spin, by our plane-wave PAW DFT code. That relaxed the cell's atoms again at its volume, to 0.003 eV/Å, and found its force constants by perturbation theory, at 500 eV and Γ. They were interpolated to 4×4×4 wavevectors, with the long-ranged forces of the Born charges. A mode's diffusivity sums its couplings to the others by the heat flux, and we gave that sum's delta function a Gaussian's standard deviation of 1.1 meV, which is four spacings of the lower half of the modes. The modes have Bose–Einstein statistics, and the structure is frozen at every temperature. Anharmonicity, the long free paths of sound waves, any electrons' heat and a film's interfaces are left out.", "known_error": "It usually reads low, and it failed its check on films. For about 55 bulk oxide glasses at room temperature, it gave a median 0.8 of the measured value, and 0.65 to 1.1 for eight in ten. About a quarter of those were measured as diffusivities, which we multiplied by our own heat capacities. For 19 oxide and nitride films the median was 0.8 too, but that range was 0.5 to 1.6, and it predicted the changes between one laboratory's films no better than assuming none. In–Zn and In–Ga–Zn oxides read 0.45 to 0.75, and no oxide of Hf or Zr could be checked. Other temperatures are nearly unchecked, and the cold values can be much lower still, as Si₃N₄'s was at 100 K.", "at_300_k_w_per_m_k": 0.751, "along_x_y_and_z_at_300_k_w_per_m_k": [0.803, 0.735, 0.715], "by_temperature_w_per_m_k": {"100 K": 0.358, "150 K": 0.498, "200 K": 0.609, "250 K": 0.691, "300 K": 0.751, "400 K": 0.826, "500 K": 0.868, "600 K": 0.894}}, "dielectric_response": {"method": "Perturbation theory in r²SCAN+rVV10 by our DFT code, on a shifted 2×2×2 mesh, with the ions' part from the harmonic modes at Γ. One soft mode can dominate that part in a cell.", "known_error": "These weren't themselves checked against measurements. In 356 oxide cells both constants were a median 2% above those of a method in VASP, whose static constant erred by about 25% against measured oxides. That one was 1.6 to 1.8 times too high for five of nine films with much La or Zr, and only 0.4 to 0.6 of the four highest measured constants, those of Nb₂O₅, SrTa₂O₆, LaLuO₃ and a bismuth borate.", "electronic_dielectric_constant": 4.4, "static_dielectric_constant": 19.3, "mean_born_charges_e": {"Hf": 4.92, "La": 4.35, "O": -2.48, "Ti": 4.58}}, "run_times": ["r²SCAN+rVV10 relaxation, perturbation theory with a field and Allen–Feldman sums in our DFT code (102 atoms): 871 s on 16 vCPUs (AMD EPYC)."]}